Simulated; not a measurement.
{"formula": "La3InB", "space_group": "Pm-3m", "property": "surface energy and work function", "of": {"face": "(1 1 1)", "terminations": ["B, with La3In at 1.54 Å beneath it as cut", "La3In, with B at 1.54 Å beneath it as cut"]}, "method": {"name": "r²SCAN on a slab", "program": "dft", "known_error": "In our r²SCAN tests, work functions were 0.2 eV too low on average and up to 0.7 (37 faces of 16 crystals), and five elements' mean surface energies within 21% of measurement; compounds' are untested."}, "notes": ["The surface stress is rough: in our test on one face of a metal, it went from 0.8 to 1.9 N/m with the mesh and the thickness.", "The cut breaks 12.1 La–In (3.78 Å), 12.1 La–La (3.78 Å) and 6.1 La–B (2.67 Å) bonds per nm², for the two new faces together.", "The slab's two sides differ, so its energy and stress are their means, and any pair of numbers is in the order of the terminations.", "The slab is bare and stoichiometric. A learned potential (PET-OMat) chose its cut and starting positions, from which r²SCAN relaxed it, with its middle held. A reconstruction may have been missed, and no other thickness was tried."], "values": {"mean_surface_energy_J_per_m2": 0.96, "work_function_eV": [3.85, 2.87], "mean_tensile_surface_stress_averaged_over_directions_N_per_m": 0.5, "outer_atoms_move_out_from_slab_middle_A": [{"B": -0.26}, {"In": -0.35, "La": -0.16}]}, "structure": {"cell": {"a": 5.348}, "sites": [["La", "3c", 0, 0.5, 0.5], ["In", "1a", 0, 0, 0], ["B", "1b", 0.5, 0.5, 0.5]], "relaxed_in": "r²SCAN", "starting_structure": "a calculated one from the Materials Project", "slab": {"atoms": 25, "thickness_A": 15.4, "surface_cell": {"a": 7.56, "b": 7.56, "gamma": 60.0}}}, "ground_state": {"method": "r²SCAN", "program": "dft", "energy_above_hull_meV_per_atom": 196, "magnetic_order": "none"}, "notes_on_the_results": {"notes": ["Another cut of this face gives 0.95 J/m²."]}, "run_times": {"this_property": ["The learned potential PET-OMat, first guess at the structure, which DFT may not use (5 atoms): 10 s on 4 vCPUs (AMD EPYC).", "The learned potential PET-OMat, screening and relaxations of candidate slabs, 3 runs (at most 112 atoms): from 43 s (1 face) to 3.1 min (7 faces) on 16 vCPUs (AMD EPYC), summing to 5.0 min.", "r²SCAN relaxation in a fixed cell, 4 runs (cell with vacuum): from 23 s (15 atoms, 49 k-points, 5 steps) to 1.7 min (50 atoms, 15 k-points, 8 steps) on 16 vCPUs (AMD EPYC), summing to 3.4 min.", "r²SCAN single point, 5 runs: from 18 s (15 atoms, 121 k-points, cell with vacuum) to 2.1 min (50 atoms, 40 k-points, cell with vacuum) on 16 vCPUs (AMD EPYC), summing to 4.7 min.", "r²SCAN single point, 3 runs (5 atoms): from 23 s (1,573 k-points) to 47 s (1,584 k-points) on 4 vCPUs (AMD EPYC), summing to 1.9 min.", "Together these used 3.7 vCPU-hours.", "These runs were for 4 cuts of its faces together."]}}